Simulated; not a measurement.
{"formula": "VO3", "space_group": "C2/m", "property": "relaxed structure and formation energy", "method": {"name": "r²SCAN+rVV10", "program": "dft", "known_error": "On layered crystals in our tests, it missed measured formation enthalpies by 0.08 eV per atom and volumes by 1.9% on average. Its competing phases and elements may have used any of our builds. Put on one zero, their energies agreed within 0.13 meV per atom in nine of ten, but about one magnetic run in fifty ended in another state."}, "notes": ["A learned potential took the relaxation's first steps, and DFT finished it. No distortion of lower symmetry was looked for, except any that an order of spins or orbitals brings, so the crystal may be unstable against one.", "The hull is built from a list of measured and predicted phases of these elements, in the same method. Most of those were relaxed by a learned potential and then loosely by DFT, which in a few left the potential's cell as it was.", "In our tests the cohesive energies of 22 transition metals missed by 0.4 eV per atom on average, and a compound carries its elements' errors in proportion.", "A label such as V1 counts that element's sites, in the structure's order.", "The formation energy is relative to bcc V and O₂ molecules.", "Its gap is called direct or indirect in the zone of the magnetic cell, which is twice as large as the crystal's primitive cell and folds its bands.", "Where the moments lie on non-metals, the gap in r²SCAN+rVV10 can be far narrower than a hybrid functional's.", "r²SCAN+rVV10 can choose the wrong magnetic order, or give one to a crystal that really has none."], "caution": "Some of these results are doubtful; see the notes after them.", "values": {"formation_energy_eV_per_atom": -2.154, "energy_above_hull_meV_per_atom": 48, "cohesive_energy_eV_per_atom": 5.52, "band_gap_eV": 0.46, "gap_is_direct": true, "least_direct_gap_eV": 0.46, "density_g_per_cm3": 3.02, "volume_Å3_per_atom": 13.61, "magnetic_order": "antiferromagnetic", "kind_of_order_is_decided_in_this_method": true, "net_moment_μB_per_formula_unit": 0.0, "dimensions_of_bonding": 2, "is_polar": false, "nearest_neighbours_Å": {"O–O": 1.2, "V–O": 1.56}, "neighbours": {"V1": "6 O (1 at 1.56, 4 at 1.80 to 2.06 and 1 at 2.50 Å) [VO₆ octahedron, uneven bonds, angles 74 to 106°]", "V2": "6 O (1 at 1.56, 4 at 1.81 to 2.00 and 1 at 2.73 Å) [distorted VO₅ square pyramid]", "O1 and O3": "1 V at 1.56 Å", "O2": "3 V (1 at 1.80, 1 at 1.81 and 1 at 2.50 Å, the nearest two 140° apart)", "O4": "4 V (2 at 1.89, 1 at 2.06 and 1 at 2.73 Å)", "O5": "3 V (2 at 1.88 and 1 at 2.00 Å)", "O6": "1 O at 1.20 Å"}, "shortest_distances_of_other_pairs_Å": {"V–V": 3.02}, "lowest_mixture_of_other_formulas": [{"formula": "V2O5", "space_group": "P4/n", "share_of_atoms": 0.875, "formation_energy_eV_per_atom": -2.507, "structure_is_from": "our own calculations"}, {"formula": "O2", "space_group": "C2/m", "share_of_atoms": 0.125, "formation_energy_eV_per_atom": -0.068, "structure_is_from": "the Materials Project"}], "energy_above_that_mixture_meV_per_atom": 48}, "structure": {"cell": {"a": 11.617, "b": 3.59, "c": 10.472, "beta": 94.16}, "sites": [["V", "4i", 0.0751, 0, 0.1486], ["V", "4i", 0.2161, 0, 0.8491], ["O", "4i", 0.0728, 0, 0.2972], ["O", "4i", 0.0744, 0, 0.9096], ["O", "4i", 0.1948, 0, 0.7008], ["O", "4i", 0.2468, 0, 0.1103], ["O", "4i", 0.3879, 0, 0.8819], ["O", "4i", 0.4518, 0, 0.4746]], "relaxed_in": "r²SCAN+rVV10", "before_relaxation": {"source": "a calculated one from the Alexandria database", "space_group": "C2/m", "cell": {"a": 11.719, "b": 3.67, "c": 11.62, "beta": 94.21}, "sites": [["V", "4i", 0.0763, 0, 0.1432], ["V", "4i", 0.2151, 0, 0.853], ["O", "4i", 0.0712, 0, 0.2802], ["O", "4i", 0.0742, 0, 0.9124], ["O", "4i", 0.1902, 0, 0.7162], ["O", "4i", 0.2472, 0, 0.1114], ["O", "4i", 0.387, 0, 0.8846], ["O", "4i", 0.4482, 0, 0.4863]]}}, "notes_on_the_results": {"notes": ["Through its 6 O, V1 shares edges with 4 V, and corners with 3 V (V–O–V 140 to 146°). Through its 6 O, V2 shares edges with 5 V, and corners with 3 V (V–O–V 140 to 144°).", "The strongest bonds, judged by their lengths, form layers and separate O₂ groups, and the shortest contact between those is O–O at 3.00 Å.", "The V₂O₅ in the mixture lies 13 meV per atom below a measured form, which is in space group Pmmn (COD 2020756).", "Learned potentials relaxed some other structures of this formula and put them higher, and DFT didn't calculate them, so one may still be lower."]}, "run_times": {"relaxation_and_ground_state": ["The learned potential PET-OMat, first guess at the structure, which DFT may not use (16 atoms): 11 s on 4 vCPUs (Intel Xeon).", "r²SCAN+rVV10 single point, 16 runs (spin-polarised): from 6 s (16 atoms, 96 k-points, light settings) to 50 s (64 atoms, 36 k-points, light settings) on 16 vCPUs (AMD EPYC), summing to 3.8 min.", "r²SCAN+rVV10 single point (16 atoms, 96 k-points, light settings): 10 s on 4 vCPUs (AMD EPYC).", "r²SCAN+rVV10 relaxation, 6 runs (spin-polarised): from 10 s (16 atoms, 192 k-points, 2 steps) to 47 s (32 atoms, 40 k-points, 10 steps) on 16 vCPUs (AMD EPYC), summing to 2.8 min.", "r²SCAN+rVV10 single point with band energies, 2 runs (32 atoms, 96 k-points, spin-polarised): 45 s (bands at 23 k-points) and 1.7 min (bands at 187 k-points) on 16 vCPUs (AMD EPYC).", "Together these used 2.4 vCPU-hours."]}}